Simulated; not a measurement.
{"formula": "C5H6N2O2S", "space_group": "P-1", "property": "relaxed structure and formation energy", "method": {"name": "r²SCAN+rVV10", "program": "dft", "known_error": "On molecular and organic crystals with hydrogen in our tests, none with a Hubbard U, it put 14 formation energies 0.1 eV per atom below their measured enthalpies, and made volumes 5% too small, on average. Its competing phases and elements may have used any of our builds. Put on one zero, their energies agreed within 0.13 meV per atom in nine of ten, but about one magnetic run in fifty ended in another state."}, "notes": ["The hull is built from a list of measured and predicted phases of these elements, in the same method. Most of those were relaxed by a learned potential and then loosely by DFT, which in a few left the potential's cell as it was.", "The formation energy leaves out zero-point energy, which matters with so much hydrogen, and in our tests those of compounds rich in N–H bonds lay 0.06 to 0.19 eV per atom below their measured enthalpies.", "The cohesive energy is relative to free atoms, and not to free molecules.", "An organic compound can lie far above the hull and still keep, since its bonds change only over high barriers.", "The groups are judged by their atoms' distances, and leave out bonds to metals.", "A label such as C1 counts that element's sites, in the structure's order.", "The formation energy is relative to graphite, H₂ molecules, O₂ molecules, N₂ molecules and orthorhombic S₈.", "Our list of phases has no other structure of this formula, so none was compared.", "In a crystal of molecules, the gap in r²SCAN+rVV10 was typically 35 to 45% narrower than by G₀W₀ in our tests."], "values": {"formation_energy_eV_per_atom": -0.248, "energy_above_hull_meV_per_atom": 255, "cohesive_energy_eV_per_atom": 4.68, "band_gap_eV": 4.02, "gap_is_direct": false, "least_direct_gap_eV": 4.04, "density_g_per_cm3": 1.7, "volume_Å3_per_atom": 9.63, "magnetic_order": "none", "covalent_groups_of_non_metals_per_formula_unit": {"C5H6N2O2S": 1}, "dimensions_of_bonding": 0, "is_polar": false, "nearest_neighbours_Å": {"H–N": 1.02, "C–H": 1.08, "C–N": 1.33, "C–C": 1.39, "O–S": 1.44}, "neighbours": {"C1": "2 C at 1.39 Å (120° apart) and 1 S at 1.77 Å", "C2 and C4": "1 H at 1.08 Å, 1 N at 1.33 to 1.34 Å and 1 C at 1.39 Å (N–C–C 122 to 124°)", "C3 and C5": "1 H at 1.08 Å and 2 C at 1.39 Å (C–C–C 118 to 119°)", "H1": "1 N at 1.02 Å, facing 1 O at 1.99 Å (N–H···O 156°)", "H2": "1 N at 1.04 Å, facing 1 N at 1.97 Å (N–H···N 167°)", "H3, H4, H5 and H6": "1 C at 1.08 Å", "O1 and O2": "1 S at 1.44 Å", "N1": "2 C at 1.33 and 1.34 Å (118° apart)", "N2": "2 H at 1.02 and 1.04 Å (114° apart) and 1 S at 1.62 Å", "S": "2 O at 1.44 Å (120° apart), 1 N at 1.62 Å and 1 C at 1.77 Å"}, "lowest_mixture_of_other_formulas": [{"formula": "NH4CH2O2N", "space_group": "Ibam", "share_of_atoms": 0.295, "formation_energy_eV_per_atom": -0.731, "structure_is_from": "the Materials Project"}, {"formula": "C", "share_of_atoms": 0.286}, {"formula": "(NH4)2SO4", "space_group": "Pna2_1", "share_of_atoms": 0.268, "formation_energy_eV_per_atom": -0.92, "structure_is_from": "the Materials Project"}, {"formula": "(NH4)2S5", "space_group": "P2_1/c", "share_of_atoms": 0.134, "formation_energy_eV_per_atom": -0.3, "structure_is_from": "the Materials Project"}, {"formula": "N2", "space_group": "P4_2/mnm", "share_of_atoms": 0.018, "formation_energy_eV_per_atom": -0.047, "structure_is_from": "the Materials Project"}], "energy_above_that_mixture_meV_per_atom": 255}, "measured": ["Measured at 100 K: a = 4.989 Å, b = 7.063 Å, c = 9.731 Å, α = 108.25°, β = 94.72° and γ = 96.50° (Akiri et al., Crystal Growth & Design, 2012; COD 4506726). The relaxed volume is 4.0% smaller. In the measured cell, the relaxed fractional coordinates put every atom but H within 0.09 Å of its measured place, and every H within 0.23 Å. A measured place of H is often rough, above all where it was found with X-rays, which hardly see H and put it too near the atom that it is bonded to.", "Measured: volume 10.03 Å³/atom (100 K, diffraction).", "Measured: volume 10.35 Å³/atom (123 K, diffraction)."], "structure": {"cell": {"a": 4.956, "b": 6.881, "c": 9.616, "alpha": 108.04, "beta": 94.7, "gamma": 95.42}, "sites": [["C", "2i", 0.0578, 0.2966, 0.2546], ["C", "2i", 0.0885, 0.3018, 0.4008], ["C", "2i", 0.1465, 0.8407, 0.8445], ["C", "2i", 0.2755, 0.9486, 0.6436], ["C", "2i", 0.3152, 0.9677, 0.7921], ["H", "2i", 0.0591, 0.3443, 0.8484], ["H", "2i", 0.0805, 0.743, 0.3337], ["H", "2i", 0.1701, 0.8464, 0.9588], ["H", "2i", 0.2509, 0.404, 0.4791], ["H", "2i", 0.4043, 0.0473, 0.6005], ["H", "2i", 0.4737, 0.0819, 0.8638], ["O", "2i", 0.2703, 0.3855, 0.0423], ["O", "2i", 0.485, 0.465, 0.7035], ["N", "2i", 0.0785, 0.8168, 0.5482], ["N", "2i", 0.1121, 0.68, 0.2245], ["S", "2i", 0.2644, 0.4759, 0.1984]], "relaxed_in": "r²SCAN+rVV10", "before_relaxation": {"source": "a measured one from the Crystallography Open Database", "space_group": "P-1", "cell": {"a": 4.989, "b": 7.063, "c": 9.731, "alpha": 108.25, "beta": 94.72, "gamma": 96.5}, "sites": [["C", "2i", 0.0533, 0.2955, 0.256], ["C", "2i", 0.0871, 0.3023, 0.4007], ["C", "2i", 0.1492, 0.8435, 0.8417], ["C", "2i", 0.2701, 0.9508, 0.6433], ["C", "2i", 0.3127, 0.9713, 0.7901], ["H", "2i", 0.031, 0.355, 0.834], ["H", "2i", 0.081, 0.724, 0.313], ["H", "2i", 0.1749, 0.851, 0.9412], ["H", "2i", 0.2309, 0.395, 0.4656], ["H", "2i", 0.3859, 0.0369, 0.6083], ["H", "2i", 0.4511, 0.0708, 0.8539], ["O", "2i", 0.2659, 0.3824, 0.0466], ["O", "2i", 0.4937, 0.4653, 0.7018], ["N", "2i", 0.0754, 0.817, 0.5479], ["N", "2i", 0.1063, 0.6673, 0.2229], ["S", "2i", 0.2579, 0.4723, 0.2001]]}}, "notes_on_the_results": {"notes": ["DFT reaches this structure both by itself and after a learned potential has taken the relaxation's first steps. No distortion of lower symmetry was looked for, except any that an order of spins or orbitals brings, so the crystal may be unstable against one.", "The strongest bonds, judged by their lengths, form separate C₅H₆O₂N₂S groups, and the shortest contact between those is H–N at 1.97 Å. Between atoms other than H it is O–N at 2.95 Å.", "The relaxed crystal is itself among the listed phases, and the Materials Project or the COD lists a sample in its space group.", "No moments survive from a start with parallel spins.", "The band gap is indirect, from a point near k = (0.52, −0.43, 0.37) to a point near k = (−0.46, 0.3, 0.24). At their nearest, the two edges' k-points lie 0.30 Å⁻¹ apart. The least direct gap lies at the zone-boundary point k = (0.5, −0.5, 0). Here k is in the reciprocal axes of the conventional cell."]}, "run_times": {"relaxation_and_ground_state": ["The learned potential PET-MAD, first guess at the structure, which DFT may not use (32 atoms): 23 s on 4 vCPUs (AMD EPYC).", "r²SCAN+rVV10 single point, 2 runs (32 atoms, spin-polarised): 6 s (36 k-points) and 11 s (30 k-points) on 16 vCPUs (AMD EPYC).", "r²SCAN+rVV10 relaxation, 5 runs (32 atoms): from 8 s (36 k-points, 2 steps) to 22 s (30 k-points, 18 steps) on 16 vCPUs (AMD EPYC), summing to 73 s.", "r²SCAN+rVV10 single point with band energies, 3 runs (32 atoms, 36 k-points): from 11 s (bands at 146 k-points) to 14 s (bands at 90 k-points) on 16 vCPUs (AMD EPYC), summing to 37 s.", "Together these used 35 vCPU-minutes."]}}